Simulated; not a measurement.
{"formula": "Ba2CaCoV2F14", "space_group": "C2/c", "property": "band gap and magnetic moments under pressure", "method": {"name": "r²SCAN+U (U = 2.3 eV on Co and 1 eV on V), from cells of slightly less and more volume with the shape and atoms relaxed, at 0 K", "program": "dft", "known_error": "In our tests of r²SCAN on nine mostly stiff crystals without moments, the gap's dE/d ln V was on average 1.0 eV from the measured one and its dE/dP 7 meV per GPa, though a soft crystal's error per GPa can be many times that, and those tests say nothing of a magnet's slopes."}, "notes": ["The remaining notes are on the crystal's structure and ground state.", "In our tests on five chlorides and bromides, the gap in r²SCAN with a U was up to 1.5 eV too narrow. We have tested no fluoride, whose gap may be several eV too narrow.", "r²SCAN+U can choose the wrong magnetic order, or give one to a crystal that really has none."], "caution": "Some of these results are doubtful; see the notes after them.", "structure": {"cell": {"a": 13.726, "b": 5.357, "c": 14.858, "beta": 91.6}, "sites": [["Ba", "8f", 0.1916, 0.4565, 0.1198], ["Ca", "4e", 0, 0.943, 0.25], ["Co", "4a", 0, 0, 0], ["V", "8f", 0.1187, 0.4983, 0.3764], ["F", "8f", 0.0108, 0.41, 0.6579], ["F", "8f", 0.0567, 0.0874, 0.1206], ["F", "8f", 0.0838, 0.308, 0.4858], ["F", "8f", 0.1238, 0.2046, 0.9529], ["F", "8f", 0.1264, 0.2185, 0.2976], ["F", "8f", 0.1613, 0.2827, 0.7758], ["F", "8f", 0.2498, 0.45, 0.4165]], "relaxed_in": "r²SCAN+U (U = 2.3 eV on Co and 1 eV on V)", "starting_structure": "a calculated one from the Materials Project"}, "values": {"gap_slope_with_pressure_meV_per_GPa": -4.4, "gap_slope_with_log_volume_eV": 0.29, "least_direct_gap_slope_with_log_volume_eV": 0.3, "log_moment_slope_with_log_volume": 0.03, "hydrostatic_bulk_modulus_GPa": 67.0}, "ground_state": {"method": "r²SCAN+U", "program": "dft", "energy_above_hull_meV_per_atom": 0, "band_gap_eV": 1.84, "magnetic_order": "antiferromagnetic"}, "notes_on_the_results": {"notes": ["With 2% less and more volume (steps of 0.02 in ln V), and the shape and atoms relaxed, in the same magnetic order, the pressure changes by +1.43 and −1.25 GPa, which is a bulk modulus of 67.0 GPa. Each 1% of volume changes a by 0.41%, b by 0.26% and c by 0.33%, and the angles too.", "The r²SCAN+U gap changes by −6 meV when squeezed and by +6 meV when stretched, so dE/d ln V is 0.29 eV and dE/dP is −4.4 meV per GPa.", "The gap stays direct, so the least direct gap has nearly the same slope.", "The integral of the spin density's size, which is 0.36 μB per atom, changes by −0.06% when squeezed and by +0.06% when stretched, so d ln m/d ln V is 0.03.", "A slope of under 1 eV in the volume is within the method's error, so even its sign is unsure."]}, "run_times": {"this_property": ["r²SCAN+U relaxation in a fixed cell, 9 runs (80 atoms, 40 k-points, spin-polarised): from 4.5 min (4 steps) to 10 min (7 steps) on 16 vCPUs (AMD EPYC), summing to 67 min.", "r²SCAN+U single point with band energies, 3 runs (80 atoms, 40 k-points, bands at 47 k-points, spin-polarised): 3.1 to 5.2 min each on 16 vCPUs (AMD EPYC), summing to 13 min.", "Together these used 21 vCPU-hours."]}}